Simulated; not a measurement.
{"formula": "C13H16AgClN2", "space_group": "P-1", "property": "relaxed structure and formation energy", "method": {"name": "r²SCAN+rVV10", "program": "dft", "known_error": "On molecular and organic crystals with hydrogen in our tests, none with a Hubbard U, it put 14 formation energies 0.1 eV per atom below their measured enthalpies, and made volumes 5% too small, on average. Its competing phases and elements may have used any of our builds. Put on one zero, their energies agreed within 0.13 meV per atom in nine of ten, but about one magnetic run in fifty ended in another state."}, "notes": ["The hull is built from a list of measured and predicted phases of these elements, in the same method. Most of those were relaxed by a learned potential and then loosely by DFT, which in a few left the potential's cell as it was.", "In our tests the cohesive energies of 22 transition metals missed by 0.4 eV per atom on average, and a compound carries its elements' errors in proportion.", "The formation energy leaves out zero-point energy, which matters with so much hydrogen.", "The cohesive energy is relative to free atoms, and not to free molecules.", "An organic compound can lie far above the hull and still keep, since its bonds change only over high barriers.", "The groups are judged by their atoms' distances, and leave out bonds to metals.", "A label such as C1 counts that element's sites, in the structure's order.", "The formation energy is relative to fcc Ag, graphite, N₂ molecules, H₂ molecules and Cl₂ molecules.", "Our list of phases has no other structure of this formula, so none was compared.", "r²SCAN+rVV10 puts Cu's and Ag's filled d levels too high, so such a compound's gap is typically 0.6 to 1.1 eV too narrow, and can close."], "values": {"formation_energy_eV_per_atom": -0.085, "energy_above_hull_meV_per_atom": 175, "cohesive_energy_eV_per_atom": 4.68, "band_gap_eV": 3.65, "gap_is_direct": false, "least_direct_gap_eV": 3.69, "density_g_per_cm3": 1.77, "volume_Å3_per_atom": 9.77, "magnetic_order": "none", "covalent_groups_of_non_metals_per_formula_unit": {"C13H16N2": 1}, "dimensions_of_bonding": 0, "is_polar": false, "nearest_neighbours_Å": {"C–H": 1.07, "C–C": 1.35, "C–N": 1.35, "Ag–C": 2.07, "Ag–Cl": 2.41}, "neighbours": {"Ag": "1 C at 2.07 Å and 2 Cl at 2.41 and 2.83 Å [AgCCl₂, flat, with angles of 88, 112 and 160°]", "C1": "2 N at 1.35 and 1.36 Å (104° apart) and 1 Ag at 2.07 Å", "C2 and C12": "1 H at 1.08 to 1.09 Å and 2 C at 1.39 Å (C–C–C 122°)", "C3": "2 C at 1.40 Å and 1 N at 1.43 Å", "C4, C7 and C8": "3 C at 1.39 to 1.50 Å", "C5": "3 H at 1.09 Å and 1 N at 1.46 Å", "C6 and C9": "1 H at 1.07 to 1.08 Å, 1 C at 1.35 Å and 1 N at 1.38 Å (C–C–N 106 to 107°)", "C10, C11 and C13": "3 H at 1.09 to 1.10 Å and 1 C at 1.50 Å", "N1 and N2": "3 C at 1.35 to 1.46 Å", "H1, H2, H3, H4, H5, H6, H7, H8, H9, H10, H11, H12, H13, H14, H15 and H16": "1 C at 1.07 to 1.10 Å", "Cl": "2 Ag at 2.41 and 2.83 Å (92° apart)"}, "shortest_distances_of_other_pairs_Å": {"Ag–N": 3.1, "Ag–Ag": 3.77}, "lowest_mixture_of_other_formulas": [{"formula": "CH4", "space_group": "I-43m", "share_of_atoms": 0.341, "formation_energy_eV_per_atom": -0.258, "structure_is_from": "the Materials Project"}, {"formula": "C", "share_of_atoms": 0.326}, {"formula": "NH4Cl", "space_group": "P-43m", "share_of_atoms": 0.182, "formation_energy_eV_per_atom": -0.706, "structure_is_from": "the Materials Project"}, {"formula": "NH3", "space_group": "P2_13", "share_of_atoms": 0.121, "formation_energy_eV_per_atom": -0.365, "structure_is_from": "the Materials Project"}, {"formula": "Ag", "share_of_atoms": 0.03}], "energy_above_that_mixture_meV_per_atom": 175}, "structure": {"cell": {"a": 7.978, "b": 9.169, "c": 10.015, "alpha": 83.38, "beta": 72.51, "gamma": 67.33}, "sites": [["Ag", "2i", 0.2437, 0.0909, 0.1026], ["C", "2i", 0.0033, 0.2854, 0.1861], ["C", "2i", 0.0099, 0.1301, 0.6479], ["C", "2i", 0.0229, 0.2691, 0.4298], ["C", "2i", 0.0746, 0.8, 0.4585], ["C", "2i", 0.1188, 0.6296, 0.0226], ["C", "2i", 0.2302, 0.5298, 0.6618], ["C", "2i", 0.1885, 0.1236, 0.643], ["C", "2i", 0.1992, 0.2723, 0.4242], ["C", "2i", 0.2701, 0.5022, 0.7868], ["C", "2i", 0.2653, 0.8003, 0.45], ["C", "2i", 0.2808, 0.0408, 0.7549], ["C", "2i", 0.2806, 0.195, 0.5303], ["C", "2i", 0.2941, 0.362, 0.313], ["N", "2i", 0.0626, 0.6592, 0.6802], ["N", "2i", 0.1257, 0.616, 0.8775], ["H", "2i", -0.0283, 0.6846, 0.0831], ["H", "2i", 0.0653, 0.9237, 0.2649], ["H", "2i", 0.1804, 0.5114, 0.0629], ["H", "2i", 0.1828, 0.0069, 0.8428], ["H", "2i", 0.2884, 0.8997, 0.3868], ["H", "2i", 0.1972, 0.4841, 0.3068], ["H", "2i", 0.3022, 0.4693, 0.5631], ["H", "2i", 0.1987, 0.7004, 1.0301], ["H", "2i", 0.2795, 0.8085, 0.5536], ["H", "2i", 0.4024, 0.933, 0.715], ["H", "2i", 0.3778, 0.6921, 0.4], ["H", "2i", 0.3423, 0.3095, 0.209], ["H", "2i", 0.3833, 0.411, 0.8206], ["H", "2i", 0.3359, 0.1141, 0.7947], ["H", "2i", 0.4189, 0.1929, 0.5265], ["H", "2i", 0.4182, 0.3649, 0.336], ["Cl", "2i", 0.4489, 0.8195, 0.0475]], "relaxed_in": "r²SCAN+rVV10", "before_relaxation": {"source": "a measured one from the Crystallography Open Database", "space_group": "P-1", "cell": {"a": 7.957, "b": 9.546, "c": 10.348, "alpha": 79.8, "beta": 70.5, "gamma": 66.04}, "sites": [["Ag", "2i", 0.2402, 0.0864, 0.1097], ["C", "2i", 0.0083, 0.2834, 0.1861], ["C", "2i", 0.0282, 0.1408, 0.6372], ["C", "2i", 0.0466, 0.2745, 0.4182], ["C", "2i", 0.0539, 0.7917, 0.4685], ["C", "2i", 0.1371, 0.6371, 0.006], ["C", "2i", 0.1991, 0.5174, 0.6775], ["C", "2i", 0.2082, 0.1325, 0.6308], ["C", "2i", 0.2274, 0.2725, 0.408], ["C", "2i", 0.2503, 0.4947, 0.793], ["C", "2i", 0.2506, 0.7876, 0.4574], ["C", "2i", 0.2971, 0.0558, 0.7455], ["C", "2i", 0.3054, 0.1979, 0.5138], ["C", "2i", 0.3292, 0.3541, 0.2897], ["N", "2i", 0.0405, 0.6536, 0.6907], ["N", "2i", 0.1246, 0.6164, 0.873], ["H", "2i", 0.0325, 0.7314, 0.0446], ["H", "2i", 0.0416, 0.901, 0.2834], ["H", "2i", 0.1263, 0.5492, 0.0687], ["H", "2i", 0.215, 0.1085, 0.8305], ["H", "2i", 0.2474, 0.8927, 0.4468], ["H", "2i", 0.2493, 0.4637, 0.2877], ["H", "2i", 0.2596, 0.4528, 0.6018], ["H", "2i", 0.2609, 0.6444, 0.9937], ["H", "2i", 0.2862, 0.7371, 0.5407], ["H", "2i", 0.3095, 0.9482, 0.7583], ["H", "2i", 0.3455, 0.7304, 0.3775], ["H", "2i", 0.3521, 0.311, 0.2034], ["H", "2i", 0.354, 0.4104, 0.815], ["H", "2i", 0.4245, 0.0608, 0.722], ["H", "2i", 0.4308, 0.1907, 0.5066], ["H", "2i", 0.4524, 0.3406, 0.3011], ["Cl", "2i", 0.4393, 0.8266, 0.0554]]}}, "measured": ["The calculation began from the structure of COD 4078319 (Su et al., Organometallics, 2012, doi:10.1021/om300340w)."], "notes_on_the_results": {"notes": ["DFT reaches this structure both by itself and after a learned potential has taken the relaxation's first steps. No distortion of lower symmetry was looked for, except any that an order of spins or orbitals brings, so the crystal may be unstable against one.", "The strongest bonds, judged by their lengths, form separate Ag₂C₂₆N₄H₃₂Cl₂ groups, and the shortest contact between those is H–H at 2.29 Å. Between atoms other than H it is C–C at 3.31 Å.", "No moments survive from a start with parallel spins.", "The band gap is indirect, from the zone-boundary point k = (0.5, 0, 0.5) to the zone-boundary point k = (0, 0, 0.5). The least direct gap lies at the zone-boundary point k = (0.5, 0, 0.5). Here k is in the reciprocal axes of the conventional cell."]}, "run_times": {"relaxation_and_ground_state": ["The learned potential PET-MAD, first guess at the structure, which DFT may not use (66 atoms): 56 s on 4 vCPUs (Intel Xeon).", "r²SCAN+rVV10 single point, 2 runs (66 atoms, 18 k-points, spin-polarised): 13 to 14 s each on 16 vCPUs (AMD EPYC).", "r²SCAN+rVV10 relaxation, 5 runs (66 atoms): from 11 s (18 k-points, 2 steps) to 64 s (18 k-points, 23 steps) on 16 vCPUs (AMD EPYC), summing to 2.9 min.", "r²SCAN+rVV10 single point with band energies, 2 runs (66 atoms, 18 k-points): 23 s (bands at 54 k-points) and 26 s (bands at 60 k-points) on 16 vCPUs (AMD EPYC).", "Together these used 71 vCPU-minutes."]}}